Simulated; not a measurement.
{"formula": "Ag8SiS6", "space_group": "Pna2_1", "property": "the gap in a hybrid whose exact exchange follows the crystal's screening at every distance", "method": {"name": "a range-separated dielectric-dependent hybrid, starting from the crystal as relaxed in r²SCAN", "program": "dft", "run_in": "DD-RSH-CAM with spin–orbit coupling", "in_general": "DD-RSH-CAM (Chen et al., 2018, Phys. Rev. Materials 2, 073803) has full exact exchange at short range, and at long range a share 1/ε∞, by r²SCAN. Elements beyond Ni bring spin–orbit coupling, except beside some lanthanides. Zero-point motion is omitted. On 37 semiconductors without O or Cu, at measured cells, its mean error was 0.16 eV, and plain HSE06's 0.22. Many oxides' gaps are 0.5 to 1 eV too wide. The DFT code gives the permittivity, the screening and the levels. Our own scripts fit the range, and find the band edges, taking levels between the k-mesh's points from a like hybrid of shorter range."}, "notes": ["The DFT code calculated the crystal as relaxed in r²SCAN, with no atom moved, and made its orbitals self-consistent in the dielectric-dependent hybrid DD-RSH-CAM. Here its share of exact exchange falls from 100% at short range to 13.0% at long range, and the rest is PBE's. The share is half way down when two electrons are 0.36 Å apart."], "structure": {"cell": {"a": 15.084, "b": 7.463, "c": 10.571}, "sites": [["Ag", "4a", 0.0125, 0.0155, 0], ["Ag", "4a", 0.0611, 0.2333, 0.2249], ["Ag", "4a", 0.0684, 0.5717, 0.9063], ["Ag", "4a", 0.0888, 0.607, 0.5813], ["Ag", "4a", 0.1325, 0.2682, 0.7569], ["Ag", "4a", 0.2243, 1.0028, 0.9708], ["Ag", "4a", 0.2308, 0.8765, 0.5767], ["Ag", "4a", 0.2404, 0.6299, 0.7915], ["Si", "4a", 0.1233, 0.732, 0.2378], ["S", "4a", 0.0075, 0.7275, 0.1214], ["S", "4a", 0.1137, 0.8259, 0.7559], ["S", "4a", 0.1214, 0.502, 0.3589], ["S", "4a", 0.1204, 0.269, -0.0058], ["S", "4a", 0.1275, 0.9642, 0.3579], ["S", "4a", 0.236, 0.728, 0.1166]], "relaxed_in": "r²SCAN", "starting_structure": "a measured one from the Crystallography Open Database"}, "values": {"band_gap_by_DD-RSH-CAM_in_eV": 1.91, "excess_of_the_least_direct_gap_over_the_band_gap_by_DD-RSH-CAM_in_eV": 0, "electronic_permittivity_by_r²SCAN": 7.71, "inverse_range_of_the_screening_in_Å⁻¹": 1.31}, "notes_on_the_results": {"notes": ["The share at long range is the inverse of the electronic permittivity, which by perturbation theory in r²SCAN is 7.71, the mean of the principal values 7.48, 7.69 and 7.95.", "The inverse range, μ = 1.31 Å⁻¹, is fitted to the screening, as calculated at 2700 wavevectors in the random-phase approximation on r²SCAN's bands.", "Band gap in DD-RSH-CAM, with spin–orbit coupling: 1.91 eV, direct, at Γ. Without the coupling the band gap is 1.92 eV."]}, "run_times": {"this_calculation": ["r²SCAN DFPT permittivity and Born charges with their ground state (60 atoms, 24 k-points, further k-points of its own for the field's response): 11 min on 16 vCPUs (AMD EPYC).", "RPA@r²SCAN dielectric matrix at one q-point with its ground state (60 atoms, 2 k-points, 4,964 empty bands, 100 eV screening cutoff): 16 min on 16 vCPUs (AMD EPYC).", "DD-RSH-CAM single point (60 atoms, 4 k-points): 9.4 min on 32 vCPUs (Intel Xeon).", "DD-RSH-CAM's screened stand-in single point with band energies (60 atoms, 4 k-points, bands at 1 k-point): 8.7 min on 32 vCPUs (AMD EPYC).", "r²SCAN+SOC single point with band energies (60 atoms, 8 k-points, with a search for the band edges over many further k-points): 3.4 min on 16 vCPUs (AMD EPYC).", "DD-RSH-CAM+SOC single point (60 atoms, 4 k-points): 72 min on 32 vCPUs (Intel Xeon).", "Together these used 56 vCPU-hours."]}}